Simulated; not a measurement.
{"formula": "HfZrTiNi2Pd2As4", "space_group": "Pm", "property": "plasma frequency and Fermi velocity", "method": {"name": "r²SCAN", "program": "The DFT code and BoltzTraP2 26.3.1", "known_error": "In our tests on 28 metals, its plasma frequencies missed the measured ones by 13% in the median and were mostly too high, most of all in the magnets Fe and FeSn, at 1.7 and 2.6 times the measured."}, "notes": ["BoltzTraP2 interpolated the bands from 819 irreducible k-points. The sums over the Fermi surface are at 300 K, without spin–orbit coupling. The plasma frequency is Drude's, unscreened. All electrons are taken to have one mean free path λ, which isn't calculated. Correlations that make electrons heavier are left out."], "caution": "Some of these results are doubtful; see the notes after them.", "structure": {"cell": {"a": 6.384, "b": 3.791, "c": 7.477, "beta": 91.56}, "sites": [["Hf", "1a", 0, 0, 0], ["Zr", "1b", 0.0717, 0.5, 0.3711], ["Ti", "1b", 0.571, 0.5, 0.5026], ["Ni", "1a", 0.3933, 0, 0.2447], ["Ni", "1b", 0.6798, 0.5, 0.1279], ["Pd", "1a", 0.8865, 0, 0.6267], ["Pd", "1b", 0.1733, 0.5, 0.7543], ["As", "1a", 0.3118, 0, 0.5569], ["As", "1a", 0.763, 0, 0.3021], ["As", "1b", 0.3076, 0.5, 0.0703], ["As", "1b", 0.7412, 0.5, 0.8186]], "relaxed_in": "r²SCAN", "starting_structure": "a calculated one from the Open Quantum Materials Database"}, "values": {"plasma_frequency_eV": 0.97, "rms_fermi_velocity_1e5_m_per_s": 2.18, "resistivity_times_mean_free_path_1e-16_ohm_m2": 127, "lowest_plasma_frequency_eV": 0.76, "highest_plasma_frequency_eV": 1.1, "resistivity_times_mean_free_path_along_best_axis_1e-16_ohm_m2": 101, "resistivity_times_mean_free_path_along_worst_axis_1e-16_ohm_m2": 192}, "ground_state": {"method": "r²SCAN", "program": "dft", "energy_above_hull_meV_per_atom": 20, "magnetic_order": "none"}, "notes_on_the_results": {"notes": ["The plasma frequency is 1.10 eV along b, 1.00 at 3° from [101] and 0.76 at 12° from [10−1], with a root mean square of 0.97. On their own k-mesh, these sums have 0.12 states per eV and atom at the Fermi level.", "The resistivity times λ is 101 × 10⁻¹⁶ Ω m² along b, 119 at 3° from [101] and 192 at 12° from [10−1], with a harmonic mean of 127.", "In this method it has few carriers, whose number rests on a slight overlap of the bands, so these figures are only rough."]}, "run_times": {"this_property": ["r²SCAN single point with band energies, 5 runs (11 atoms, 240 k-points): from 19 s (bands at 124 k-points) to 50 s (bands at 819 k-points) on 16 vCPUs (AMD EPYC), summing to 3.1 min.", "BoltzTraP2, band interpolation and Boltzmann transport, 3 runs (11 atoms, 5 bands): from 3 s (124 irreducible k-points) to 4 s (819 irreducible k-points) on 4 vCPUs (AMD EPYC), summing to 10 s.", "Together these used 50 vCPU-minutes."]}}